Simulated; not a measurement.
{"formula": "CrMn2C", "space_group": "P2_1/m", "property": "altermagnetism and spin splitting", "method": {"name": "r²SCAN", "program": "dft", "known_error": "Its classing of a given order agreed with a second analysis for all 137 antiferromagnets in our tests, so it is as sure as the calculated order and structure."}, "notes": ["The remaining notes are on the crystal's structure and ground state.", "r²SCAN puts the magnetic metals Cr, Fe and Co too low in energy beside many of their compounds, so one that has been made can seem unstable, most of all where that element is among its competing phases.", "r²SCAN can give a metal moments that are too large, or that the real one lacks, and can choose the wrong order."], "structure": {"cell": {"a": 2.834, "b": 7.016, "c": 4.431, "beta": 107.44}, "sites": [["Cr", "2e", 0.0892, 0.25, 0.158], ["Mn", "4f", 0.3286, 0.065, 0.7218], ["C", "2e", 0.7225, 0.25, 0.5269]], "relaxed_in": "r²SCAN", "starting_structure": "a calculated one from the Alexandria database"}, "values": {"is_altermagnet": false, "largest_spin_moment_within_a_sphere_μB": 2.7}, "ground_state": {"method": "r²SCAN", "program": "dft", "energy_above_hull_meV_per_atom": 144, "magnetic_order": "antiferromagnetic"}, "notes_on_the_results": {"notes": ["In the calculated order, spins are opposed in all of the Mn–Mn pairs at 2.44 Å and in all at 2.53 Å. The real crystal's pattern can be another.", "It isn't an altermagnet, since a translation takes one spin's atoms to the other's, which makes the two spins' bands the same at every k-point. None of the orders that were searched is one.", "The remaining notes are on the crystal's structure and ground state.", "The crystal's relaxation began in space group Cmcm with 8 atoms in the primitive cell, and didn't keep that symmetry.", "Another structure of this formula, one from our own calculations in space group Pnma, lies 37 meV per atom below the crystal."]}}